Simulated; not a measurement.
{"step": "Ru(PF3)5* → Ru(PF3)4* + PF3*", "covered_by": "CO*, 9 in the cell, or 5.7 a nm²", "face": "Ru(0001)", "about": "Part of a network of reactions for the thermal atomic layer deposition of Ru on itself. The slab was cut from the crystal at rev-vdW-DF2's lattice (a = 2.711, c = 4.276 Å), and is 6.4 Å thick, with its lowest 50% of atoms held. In rev-vdW-DF2's tests of this slab with Cl, CO and an adatom, a finer k-mesh than the energies' moved an energy of adsorption by up to 0.01 eV (0.5%), a wider cell (where the site was the same) by 0.01 eV (0.6%), and more held layers by 0.07 eV (3.3%), where the percentages are of those energies' mean size.", "method": "Plane-wave PAW DFT in our DFT code. rev-vdW-DF2 made the structures and vibrations, from starts that learned potentials proposed, and r²SCAN+rVV10, optB88-vdW and RPBE are single points on those structures. optB88-vdW is close kin to rev-vdW-DF2, so their agreement shows little. RPBE has no dispersion, so it binds large fragments too weakly, to the slab and to each other. A star marks what is adsorbed. Energies are electronic, with no zero-point energy unless they say so. PET-MAD ran with D3 dispersion. The slab is Ru100, with its lowest 50 atoms held, in a cell of 1.59 nm² by 27.5 Å, with a dipole correction. Its k-mesh is 2×2 shifted for structures and 3×3 shifted for energies, which are extrapolated from a Gaussian smearing of 0.2 eV. Each energy had a search for lower electronic states. rev-vdW-DF2's also tested for a magnet, and the other methods have spin only where it found one. In a bond or a structure the slab's atoms are marked (s) and the layer's (l), and z is from the slab's highest atom under the layer alone. Atoms count as bonded within 1.22 times the sum of their covalent radii plus 0.1 Å, and hollows of different stacking aren't told apart. Wavenumbers are with the slab held still, so by the reduced mass the stretch of a bond to one of its atoms is too low, by up to about half where that atom is much the lighter. The layer is held still too, so the stretch of a heavy atom's bond to one of its light atoms can be several times too low. The layer's copies are spectators, and whatever the equation names is added to them. Every structure has that same count, which stay whole on the slab but are arranged anew, and its energy is taken against the layer alone, as its own search arranged it, which needn't be the lowest way. What is added can squeeze the spectators into the rest of a small cell, which can cost more than on a wide face at this coverage. Only a metal atom that is added, bare or in a complex, may bond to spectators, and not if one of its ligands is their like. Any other bond to one counts as another species, and so as another step. Whether such a layer would form, or last at a process's temperature, isn't tested here. Each reactant and product is at its lowest found, in a cell of its own with the whole layer. But Ru(PF3)5* was sought by landing the free molecule, so a lower form may lie behind a barrier. A path may pass through such a form, and the values still count from the given one.", "the_layer_alone_in_rev-vdW-DF2": {"copies_by_their_bonds": {"C to 1 Ru": 8, "C to 3 Ru": 1}}, "search": "The learned potential PET-MAD began 18 scans and 40 guesses with the bonds half made, tried tops in 112 further arrangements of the spectators, and refined the lowest. DFT tried 2 of its lowest paths, and a lower one may exist. Moves between sites, of the spectators too, are taken to be faster than the step.", "known_errors": ["Against 15 barriers of small molecules on Ru, Rh, Ir and NiAl, derived from measurements (three are those of functionals that match molecular beams, one of them RPBE), the mean absolute error was 0.41 eV (46% of the mean size) in rev-vdW-DF2, 0.50 (55%) in r²SCAN+rVV10, 0.35 (39%) in optB88-vdW and 0.16 (18%) in RPBE. On average rev-vdW-DF2 put the 7 from the gas 0.56 eV (77%) too low, the 5 splittings on the surface 0.29 eV (31%) too low and the 3 recombinations 0.28 eV (22%) too high. In rev-vdW-DF2, 29 differences between them of over 0.2 eV (0.87 on average) were 58% off, and 86% had the right sign. So rev-vdW-DF2 missed our pass mark (0.2 eV and 25%, with differences under 50% off and 85% right in sign). RPBE met it. Trends between faces are barely tested. No measured case had a halogen, a precursor or a large ligand, or was on Mo or a silicide.", "In all 26 whole reactions that were checked against tabulated enthalpies (of metal halides, carbonyls and RuO₄), all four methods put the way from the gaseous precursor to the film too far uphill, by a mean 1.6 to 1.9 eV a molecule (47% to 57% of the mean size). Their spread doesn't show this error, and how it's shared among the steps is unknown.", "That check is of clean faces. Among spectators only two values were checked, water's binding among O on Ru and CO's barrier to burning among O on Rh (with 0.44 of a layer, against the measured 0.5), and the mean absolute error was 0.18 eV (20% of the mean size) in rev-vdW-DF2, 0.33 (37%) in r²SCAN+rVV10, 0.18 (21%) in optB88-vdW and 0.27 (30%) in RPBE. These are too few for a pass.", "A lower arrangement may exist. A fragment that is no step's reactant has seldom had such a start.", "Of 161 random states and tops on covered faces, a search twice as long from another seed found one lower by over 0.1 eV for 29 (18%), by 1.12 eV at most, and only a higher one for 25. It found one for 1 of the 2 that had none.", "In 14 random cases with no spin in the narrower cells, VASP's r²SCAN+rVV10 gave the saddles' heights over their two ends within 0.008 eV of this program's on average (1.0% of their mean size), and 0.04 eV at worst."], "outcome": "The top is a saddle that was converged on DFT's forces, with a negative curvature along its mode. DFT relaxations from its two sides gave the structures before and after it. Those could stop at 0.05 eV/Å, so either may be a shelf and no true minimum. It's the highest point of a path of several stages, not all of which DFT followed.", "top_above_the_free_molecule_eV": {"covered": {"rev-vdW-DF2": -0.01, "r²SCAN+rVV10": -0.94, "optB88-vdW": -0.19, "RPBE": 4.52, "range": "5.46 eV, 386% of their mean size (0.93 eV without RPBE)", "signs": "differ, but only by RPBE's"}, "clean": {"rev-vdW-DF2": -0.07, "r²SCAN+rVV10": -0.64, "optB88-vdW": -0.34, "RPBE": 2.06}}, "rise_of_the_top_from_the_clean_face_eV": {"rev-vdW-DF2": 0.06, "r²SCAN+rVV10": -0.3, "optB88-vdW": 0.15, "RPBE": 2.45, "range": "2.75 eV, 372% of their mean size (0.45 eV without RPBE)", "signs": "differ"}, "in_rev-vdW-DF2": {"apart": {"PF3*": "P to 1 Ru"}, "along_the_path": {"before": {"eV_against_the_top_on_the_structures_mesh": -1.4, "parting_Ru1–P11_Å": 2.32, "bonded": "Ru to 3 Ru; P to 2 Ru (×2); F to 1 Ru (×2)"}, "top": {"eV_against_the_top_on_the_structures_mesh": 0.0, "parting_Ru1–P11_Å": 2.97, "bonded": "Ru to 3 Ru; P to 2 Ru; F to 1 Ru; P to 1 Ru"}, "after": {"eV_against_the_top_on_the_structures_mesh": -0.71, "parting_Ru1–P11_Å": 5.14, "bonded": "Ru to 3 Ru; P to 1 Ru (×2)"}}, "at_the_top": {"bonds_to_the_slab_Å": {"Ru1–Ru(s)": [2.63, 2.91, 2.95], "P7–Ru(s)": [2.17, 2.87], "F8–Ru(s)": [2.33], "P15–Ru(s)": [2.41]}, "own_bonds_Å": {"Ru1–P3": 2.18, "F2–P3": 1.57, "P3–F4": 1.58, "P3–F5": 1.58, "Ru1–P7": 2.95, "F6–P7": 1.59, "P7–F8": 1.65, "P7–F9": 1.59, "Ru1–P11": 2.97, "F10–P11": 1.58, "P11–F12": 1.57, "P11–F13": 1.57, "Ru1–P15": 2.46, "F14–P15": 1.65, "P15–F16": 1.58, "P15–F17": 1.61, "Ru1–P19": 2.23, "F18–P19": 1.58, "P19–F20": 1.59, "P19–F21": 1.57}, "bader_charge_e": -0.35, "bader_charges_e": {"Ru1": 0.07, "F2": -0.78, "P3": 2.4, "F4": -0.81, "F5": -0.8, "F6": -0.8, "P7": 2.11, "F8": -0.79, "F9": -0.8, "F10": -0.78, "P11": 2.46, "F12": -0.78, "F13": -0.77, "F14": -0.78, "P15": 2.14, "F16": -0.8, "F17": -0.8, "F18": -0.78, "P19": 2.33, "F20": -0.81, "F21": -0.8}, "work_function_eV": {"the_layer_alone": 6.2, "with_it": 5.99}, "wavenumbers_cm-1": "71i 32 38 42 49 51 68 71 83 89 93 105 110 112 121 128 136 143 146 154 162 163 171 191 194 201 205 210 224 233 250 270 294 300 321 334 340 345 350 372 382 390 417 461 483 490 500 517 631 639 706 763 775 784 790 799 811 826 827 837 845 856 873", "to_the_nearest_spectators_Å": ["F16–O(l) 2.50", "F8–C(l) 2.64", "F20–C(l) 2.76"], "structure_Å": "Ru1 0.00 0.00 2.35; F2 0.14 2.25 4.73; P3 0.25 2.00 3.19; F4 -0.75 3.14 2.74; F5 1.62 2.76 2.97; F6 -1.89 -2.33 3.19; P7 -0.82 -2.83 2.12; F8 -1.56 -4.30 2.16; F9 0.32 -3.29 3.13; F10 0.96 -2.07 5.59; P11 -0.16 -1.06 5.12; F12 0.02 0.04 6.23; F13 -1.40 -1.80 5.73; F14 -2.33 0.18 4.07; P15 -2.43 0.39 2.44; F16 -3.05 1.82 2.68; F17 -3.72 -0.57 2.43; F18 2.44 -0.07 4.44; P19 2.12 -0.39 2.92; F20 3.31 0.52 2.38; F21 2.82 -1.79 2.87; Ru(s) -0.45 -1.94 0.17; Ru(s) -1.80 0.44 0.11; Ru(s) 0.89 0.44 -0.09; Ru(s) -1.82 -4.27 -0.15; O(l) -4.37 3.93 2.49; C(l) -0.19 -6.54 1.83; C(l) 4.93 2.69 1.84"}}, "notes": ["In rev-vdW-DF2 the minimum just before the top lies 0.79 eV below the lowest state that the reactant's own search found, so no energy or rate is taken from that state.", "On the clean face, the saddle's mode hardly changes the reacting Ru–P distance, so it's mainly another motion, such as a turn, a slide or an approach to the slab.", "The two faces' tops are bound in unlike ways, so their difference includes a change of path."], "run_times": ["a search for a fragment's layers with the learned potential PET-MAD (162 atoms): 6,387 s on 16 vCPUs (Intel Xeon).", "anneals by molecular dynamics, and relaxations with a learned potential, and not DFT (118 atoms): 121 s on one shared H100.", "relaxations with a learned potential, and not DFT (118 atoms): 3 s on one shared H100.", "rev-vdW-DF2 relaxation of a slab in our DFT code, 4 runs (118 atoms): 277 to 931 s each on 16 vCPUs (AMD EPYC, Intel Xeon).", "rev-vdW-DF2 single point on a slab in our DFT code, with a search for lower electronic states, 3 runs (118 atoms): 133 to 1,641 s each on 16 vCPUs (AMD EPYC, Intel Xeon).", "a search for a fragment's poses with the learned potential PET-MAD (121 atoms): 1,424 s on 16 vCPUs (AMD EPYC).", "a search for a step's saddles with the learned potential PET-MAD, 2 runs (121 to 139 atoms): 2,306 to 3,543 s each on 16 vCPUs (AMD EPYC).", "a search for a fragment's poses among spectators with the learned potential PET-MAD (139 atoms): 537 s on 16 vCPUs (AMD EPYC).", "rev-vdW-DF2 search for a saddle and its ends in our DFT code, with the learned potential PET-MAD choosing the steps, 3 runs (139 atoms): 1,664 to 31,297 s each on 16 vCPUs (AMD EPYC, Intel Xeon).", "r²SCAN+rVV10 single point on a slab in our DFT code, with a search for lower electronic states, 2 runs (118 to 139 atoms): 604 to 658 s each on 16 vCPUs (Intel Xeon).", "optB88-vdW single point on a slab in our DFT code, with a search for lower electronic states, 2 runs (118 to 139 atoms): 260 to 309 s each on 16 vCPUs (Intel Xeon).", "RPBE single point on a slab in our DFT code, with a search for lower electronic states, 2 runs (118 to 139 atoms): 111 to 175 s each on 16 vCPUs (AMD EPYC, Intel Xeon).", "rev-vdW-DF2 relaxation of a held top in our DFT code, with the learned potential PET-MAD choosing the steps (139 atoms): 497 s on 16 vCPUs (Intel Xeon).", "a run of our DFT code that needed more memory (139 atoms): 1,606 s on 16 vCPUs (Intel Xeon).", "rev-vdW-DF2 single point on a slab in our DFT code, with a search for lower electronic states (139 atoms): 1,247 s on 32 vCPUs (Intel Xeon).", "rev-vdW-DF2 force constants of an adsorbate by finite differences in our DFT code, 4 runs (139 atoms): 1,207 to 4,016 s each on 16 vCPUs (AMD EPYC, Intel Xeon)."]}